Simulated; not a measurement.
{"formula": "Cu4Au3Zn4", "space_group": "Immm", "property": "optical response and colour of a metal", "method": {"name": "r²SCAN", "program": "dft", "known_error": "In our tests on 21 metals, its reflectance near 633 nm missed the measured one by 4 percentage points in the median, but by 19 to 28 in copper, TiN and AuAl₂, and in an earlier test by 38 in VN."}, "notes": ["The spectrum is that of independent particles, without local fields or spin–orbit coupling. The free electrons' damping isn't calculated, but taken as 0.1 eV. The transitions between bands are smeared by 0.1 eV, and their lifetimes, which would smooth peaks and dips, are left out.", "A reflectance is a flat surface's at normal incidence, and the colour is that of its mirror reflection in daylight. They and ε are means over polarisations. The film is free-standing and has that mean ε, and the sunlight is AM1.5G. The sphere is far smaller than the wavelength, and a value for a range is a mean over photon energy.", "r²SCAN puts the filled d bands of Cu and Au too high, so any transitions from them begin too low, in a true metal by some tenths of an eV.", "The lowest plasmon is taken as the first energy at which ε₁ rises through zero with an ε₂ under 2, or under 5 if that zero is sharp."], "structure": {"cell": {"a": 2.923, "b": 3.319, "c": 31.482}, "sites": [["Cu", "4i", 0, 0, 0.0898], ["Cu", "4i", 0, 0, 0.2703], ["Au", "2a", 0, 0, 0], ["Au", "4i", 0, 0, 0.3605], ["Zn", "4i", 0, 0, 0.189], ["Zn", "4i", 0, 0, 0.4492]], "relaxed_in": "r²SCAN", "starting_structure": "a calculated one from the Alexandria database"}, "values": {"unscreened_plasma_energy_of_free_electrons_eV": 8.19, "least_unscreened_plasma_energy_over_polarisations_eV": 7.36, "polarisation_of_plasmon_and_onset": "along a", "lowest_plasmon_eV": null, "interband_onset_eV": null, "reflectance_percent": {"450 nm": 49, "550 nm": 79, "633 nm": 87, "650 nm": 88}, "permittivity_at_633_nm": {"ε1": -17, "ε2": 5.5}, "interband_ε2": {"0.5 eV": 52, "0.75 eV": 28, "1 eV": 20, "1.25 eV": 16, "1.5 eV": 9.6, "2 eV": 4.5, "3 eV": 8.1, "5 eV": 5.1}, "plasmonic_quality_−ε1/ε2_at_633_nm": 3.1, "colour_CIELAB": {"L*": 90, "a*": 0, "b*": 24, "C*": 24}, "sunlight_absorbed_by_an_opaque_piece_percent": 19, "daylight_through_a_10_nm_film_percent": 47, "width_of_hyperbolic_range_eV": 0.0, "absorption_of_a_small_sphere_in_water_um2_per_um3": {"400 to 700 nm": 27, "700 to 1350 nm": 1.3}, "mean_interband_ε2_from_800_to_2500_nm": 22}, "ground_state": {"method": "r²SCAN", "program": "dft", "energy_above_hull_meV_per_atom": 20, "magnetic_order": "none"}, "notes_on_the_results": {"notes": ["The free electrons' plasma energy is 8.19 eV (8.8 along a, 8.4 along b and 7.4 along c). The plasmon is given for light polarised along a, where the crystal conducts best. That polarisation's ε₁ first rises through zero at 10.78 eV, but with an ε₂ of 2.2 that is too damped to count as a plasmon. With such a loss a zero counts only if its width is under a fifth of its energy, and this one's width is more than that energy. That polarisation has no plasmon up to 22 eV.", "Up to 8 eV, the mean ε₂ of the transitions between bands has a local peak of 8.3 at 3.2 eV. For light polarised along a, the ε₂ of the transitions between bands is already over 1 at 0.3 eV, the lowest energy that is looked at, so no onset is given.", "Between 0.5 and 5 eV, a small sphere of it in water absorbs with its most prominent peak at 2.49 eV, where its cross-section for each volume is 46 μm² per μm³ and ε is −4.3 + 4.4i for the polarisation that absorbs most. By 5 eV that cross-section has risen further, to 96. The sphere's plasmon needs ε₁ near −3.5 and a small ε₂."]}, "run_times": {"this_property": ["r²SCAN single point with independent-particle optics (11 atoms, 400 k-points, 100-point k-mesh for the optics, 142 bands, k·p interpolation between the k-points): 2.6 min on 4 vCPUs (AMD EPYC)."]}}